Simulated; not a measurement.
{"formula": "InGe2NbO8", "space_group": "I-4m2", "property": "piezoelectric response", "method": {"name": "r²SCAN, from the Berry phases and stresses of strained cells, the Born charges and the vibrations at Γ, at 0 K", "program": "dft", "known_error": "In our tests of r²SCAN on three crystals like wurtzite, d₃₃ was 2 to 20% from the measured one, and a soft crystal's coefficients, or those whose electrons' and atoms' parts largely cancel, can be much further off."}, "notes": ["The coefficients are the independent ones of one domain, in Voigt's notation, with x along a and y in the plane of a and b. e is for a held strain, and d for a free crystal. Both change sign in the inverted crystal.", "The remaining notes are on the crystal's structure and ground state.", "In a wide-gap oxide of Ti, V, Nb, Ta, Mo or W, the gap in r²SCAN is typically 0 to 15% below the measured edge of absorption, by our tests."], "values": {"largest_longitudinal_e_C_per_m2": 0.91, "largest_longitudinal_d_pC_per_N": 5.8, "largest_shear_d_pC_per_N": 14.6, "size_of_hydrostatic_d_pC_per_N": 0.0, "largest_longitudinal_g_mV_m_per_N": 37.2, "largest_thickness_coupling_k2_percent": 1.6, "largest_shear_thickness_coupling_k2_percent": 9.5, "largest_clamped_film_e31f_C_per_m2": 1.48, "largest_harvesting_figure_GPa": 14.3, "e_C_per_m2": {"e15": -1.12, "e31": -0.13}, "d_pC_per_N": {"d15": -14.6, "d31": -0.5}, "elastic_constants_GPa": {"C11": 366, "C12": 94.9, "C13": 149, "C33": 445, "C44": 76.4, "C66": 41.6}}, "structure": {"cell": {"a": 6.615, "c": 6.268}, "sites": [["In", "2a", 0, 0, 0], ["Ge", "2b", 0, 0, 0.5], ["Ge", "2c", 0, 0.5, 0.25], ["Nb", "2d", 0, 0.5, 0.75], ["O", "8i", 0.1987, 0, 0.3167], ["O", "8i", 0.3187, 0, 0.9527]], "relaxed_in": "r²SCAN", "starting_structure": "a calculated one from the Alexandria database"}, "ground_state": {"method": "r²SCAN", "program": "dft", "energy_above_hull_meV_per_atom": 97, "magnetic_order": "none"}, "notes_on_the_results": {"notes": ["The longitudinal e is largest in size along (x, y, z) = (0.82, 0.00, 0.58), at −0.91 C/m². Of that, −0.05 comes from the electrons with the atoms held, and −0.86 from the atoms' shifts.", "A plate's most nearly longitudinal thickness vibration has a coupling k² of up to 1.6%, with the plate's normal along (x, y, z) = (0.81, 0.00, 0.59). Along it, the static permittivity with the cell held is 16.5, and the stiffness against stretching is 347 GPa. A shear thickness vibration's k² is up to 9.5%, with the normal along a. Its motion is along (x, y, z) = (0.00, 0.00, 1.00), with an e of 1.12 C/m² in size and a stiffness at zero field of 76.4 GPa. The static permittivity along that normal is 17.5.", "In a film that its substrate holds in the plane, the transverse coefficient e₃₁,f, which is the charge on its faces for a stretch in the plane, is up to 1.48 C/m² in size, with the film's normal along (x, y, z) = (0.88, 0.00, 0.47). With that normal, e₃₁,f is +1.48 C/m² for a stretch along (x, y, z) = (−0.47, 0.00, 0.88), against +0.45 for one across that. Of the +1.48, +0.04 comes from the electrons with the atoms held, and +1.44 from the atoms' shifts. The harvesting figure e₃₁,f²/ε is up to 14.3 GPa, with the normal along (x, y, z) = (0.87, 0.00, 0.49), where the film's relative permittivity is 17.3.", "In size, the largest longitudinal d is 5.8 pC/N, along (x, y, z) = (0.82, 0.00, 0.58). The largest voltage coefficient g of a plate with electrodes on its faces, which is d over the free crystal's permittivity, both along its normal, is 37.2 mV m/N, along (x, y, z) = (0.79, 0.00, 0.61). The largest shear coefficient of any cut is 14.6 pC/N in size, with the field along a, and the shear in a plane that contains the field. The crystal isn't polar, so an equal pressure on all sides gives no polarisation."]}, "run_times": {"this_property": ["r²SCAN DFPT Γ-point phonons, permittivity and Born charges with their ground state (12 atoms, 4×4×4 k-mesh, further k-points of its own for the field's response): 20 s on 16 vCPUs (Intel Xeon).", "r²SCAN single point with Berry-phase polarisation, 5 runs (12 atoms, 5×5×5 k-mesh): 14 to 30 s each on 4 vCPUs (Intel Xeon), summing to 97 s.", "Together these used 12 vCPU-minutes."]}}